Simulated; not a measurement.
{"material": "amorphous Y₀.₉Nb₀.₁O₁.₆ on monolayer WSe₂", "family": "amorphous insulators on monolayer channels", "design": {"channel": "WSe2", "host": "Y", "guest": "Nb", "share": 0.1, "nitrogen": 0}, "what": "one cell of amorphous Y₀.₉Nb₀.₁O₁.₆", "formula": "Nb4Y34O61", "method": "Quenched from the melt with the learned potential PET-MAD, which also gave the vibrations, and relaxed with its cell in r²SCAN (our DFT code). The gap with vibrations is from one snapshot, so its difference from the gap at rest is noisy. A gap is at Γ. It passes over one filled level for every 20 anions, and up to as many empty ones that are spread over fewer than ten atoms. The optical permittivity is from r²SCAN in VASP.", "check_against_measurements": {"summary": "This method failed its check, against 20 barriers for holes by photoemission on MoS₂ and WS₂ of one or more layers. A change of insulator was 1.31 eV off (root mean square), where 0.5 was allowed and predicting no change gives 1.28. The values were 1.0 eV off, and the worst, one each of TiO₂ and ZnO, 2.5 eV. Three changes of channel on silica were 0.95 eV off, against 0.57. Six conduction edges by internal photoemission were from 0.4 eV too low to 1.4 eV too high. These figures are from before hydrogen was tethered to the anions in the melt. The channel's gap, which the barrier for electrons subtracts, is unchecked, as are the density, the permittivity and the bonds.", "properties": {}}, "caveats": ["By our own rule, a cell is partly crystallised if its cations' strongest Bragg peak is over half a perfect crystal's. Glassy ones have 0.15 to 0.4 of it, and some lie between.", "The hybrid's gaps of these glasses can miss those of real films by about 2 eV either way. Silica's is 9.9 eV against a measured 8.9 (Afanas'ev and Stesmans, 2000)."], "quench_ps": 13.8, "partly_crystallised": false, "density_g_cm3": 5.008, "optical_permittivity_zz": 3.945, "gap_ev": {"r2scan": 3.659, "hse06": 4.715, "dielectric_dependent_pbe0": 5.512, "dielectric_dependent_pbe0_with_vibrations": 5.518}, "cations": {"Nb": {"anions_around": 6.0, "median_bond_angstrom": 1.971}, "Y": {"anions_around": 6.382, "median_bond_angstrom": 2.298}}, "largest_force_left_ev_angstrom": 0.022, "structure_from_learned_potential": {"lattice_angstrom": [[11.396, 0.0, 0.0], [0.0, 11.396, 0.0], [0.0, 0.0, 11.396]], "sites_fractional": [["O", 0.2452, 0.3531, 0.2714], ["Y", 0.4522, 0.902, 0.8795], ["O", 0.8851, 0.2117, 0.6487], ["O", 0.13, 0.8999, 0.8554], ["Y", 0.9907, 0.3177, 0.7757], ["Y", 0.1179, 0.4928, 0.5288], ["O", 0.4969, 0.3516, 0.3533], ["Y", 0.4993, 0.1159, 0.6593], ["O", 0.1242, 0.6819, 0.9725], ["O", 0.3788, 0.695, 0.2487], ["Y", 0.9809, 0.1768, 0.0472], ["O", 0.9349, 0.5655, 0.5538], ["O", 0.5869, 0.7646, 0.5642], ["O", 0.0135, 0.7413, 0.6972], ["O", 0.656, 0.7133, 0.3169], ["Y", 0.2862, 0.727, 0.0748], ["Y", 0.7351, 0.3499, 0.0089], ["Y", 0.7373, 0.6509, 0.4748], ["O", 0.8849, 0.6668, 0.8835], ["Y", 0.9449, 0.8643, 0.8988], ["O", 0.3018, 0.7798, 0.5453], ["O", 0.9365, 0.047, 0.4455], ["Y", 0.699, 0.6998, 0.9233], ["Nb", 0.6445, 0.4232, 0.7383], ["O", 0.1217, 0.0387, 0.6345], ["O", 0.8115, 0.44, 0.7185], ["O", 0.311, 0.5267, 0.0988], ["O", 0.4823, 0.4808, 0.7098], ["O", 0.6653, 0.0137, 0.6035], ["Y", 0.6054, 0.2245, 0.2337], ["Y", 0.9987, 0.5476, 0.9893], ["O", 0.1498, 0.1321, 0.1415], ["Y", 0.9312, 0.4036, 0.248], ["O", 0.8811, 0.0424, 0.9398], ["O", 0.4146, 0.1778, 0.1828], ["O", 0.6078, 0.8141, 0.797], ["O", 0.3641, 0.7158, 0.8786], ["O", 0.2456, 0.5648, 0.6732], ["O", 0.1159, 0.2227, 0.891], ["Y", 0.6804, 0.5667, 0.2002], ["Y", 0.801, 0.3502, 0.5088], ["Y", 0.3468, 0.5098, 0.2909], ["Nb", 0.503, 0.4039, 0.5084], ["O", 0.6435, 0.0051, 0.2594], ["O", 0.5824, 0.0542, 0.8383], ["O", 0.5966, 0.2937, 0.6109], ["Y", 0.4225, 0.6653, 0.6228], ["O", 0.8385, 0.9205, 0.7395], ["Y", 0.1883, 0.7186, 0.7955], ["Y", 0.7522, 0.0032, 0.0936], ["O", 0.1797, 0.8601, 0.1837], ["O", 0.9842, 0.3494, 0.4311], ["O", 0.3629, 0.9272, 0.3305], ["O", 0.9112, 0.0358, 0.1821], ["O", 0.804, 0.839, 0.5159], ["O", 0.1803, 0.1123, 0.4016], ["O", 0.8343, 0.2746, 0.1597], ["Y", 0.2357, 0.7653, 0.3599], ["Y", 0.4675, 0.5154, 0.9901], ["O", 0.3539, 0.3476, 0.5429], ["O", 0.3677, 0.9639, 0.7126], ["O", 0.4309, 0.8711, 0.0785], ["Nb", 0.6927, 0.8568, 0.655], ["O", 0.3679, 0.3577, 0.9371], ["O", 0.5779, 0.6588, 0.0651], ["Y", 0.2144, 0.0698, 0.8089], ["O", 0.6453, 0.5076, 0.8846], ["Y", 0.2842, 0.9726, 0.525], ["Y", 0.7503, 0.0333, 0.4196], ["O", 0.1328, 0.3284, 0.6397], ["Y", 0.4806, 0.1916, 0.9416], ["O", 0.7844, 0.49, 0.3524], ["O", 0.6453, 0.1731, 0.052], ["O", 0.8352, 0.519, 0.096], ["Y", 0.0627, 0.0001, 0.2857], ["O", 0.7854, 0.834, 0.0206], ["Y", 0.5153, 0.834, 0.253], ["O", 0.369, 0.2027, 0.7631], ["Y", 0.9848, 0.9045, 0.5784], ["O", 0.0531, 0.3872, 0.0883], ["O", 0.7622, 0.6787, 0.6889], ["O", 0.189, 0.5772, 0.3783], ["O", 0.3467, 0.0548, 0.9569], ["O", 0.7185, 0.2181, 0.3978], ["Y", 0.335, 0.2136, 0.3631], ["Y", 0.051, 0.1863, 0.5231], ["Y", 0.3101, 0.0125, 0.1442], ["Y", 0.3026, 0.3764, 0.7387], ["O", 0.026, 0.5081, 0.7988], ["Nb", 0.9107, 0.6102, 0.7143], ["O", 0.58, 0.4113, 0.1232], ["O", 0.6564, 0.4892, 0.5603], ["O", 0.8669, 0.2663, 0.9059], ["O", 0.0997, 0.8732, 0.4338], ["O", 0.4206, 0.1036, 0.4939], ["Y", 0.7738, 0.1159, 0.797], ["O", 0.4507, 0.5571, 0.4663], ["Y", 0.2328, 0.3181, 0.0871], ["O", 0.6376, 0.2856, 0.8314]]}, "structure_after_r2scan": {"lattice_angstrom": [[11.1, -0.042, -0.159], [-0.042, 11.723, 0.229], [-0.159, 0.229, 11.144]], "sites_fractional": [["O", 0.2181, 0.357, 0.2615], ["Y", 0.4646, 0.9052, 0.8821], ["O", 0.888, 0.2086, 0.6542], ["O", 0.1099, 0.9001, 0.8025], ["Y", 0.989, 0.3167, 0.7887], ["Y", 0.1139, 0.4892, 0.5314], ["O", 0.4864, 0.3785, 0.3479], ["Y", 0.5104, 0.127, 0.6588], ["O", 0.1169, 0.7158, 0.9669], ["O", 0.371, 0.6939, 0.2526], ["Y", 0.9686, 0.1659, 0.06], ["O", 0.9257, 0.5529, 0.5537], ["O", 0.5887, 0.7738, 0.5305], ["O", 0.0141, 0.7223, 0.6766], ["O", 0.6741, 0.7027, 0.3034], ["Y", 0.2912, 0.7373, 0.072], ["Y", 0.7432, 0.35, 0.0059], ["Y", 0.7531, 0.6476, 0.4697], ["O", 0.8892, 0.6644, 0.884], ["Y", 0.9564, 0.8499, 0.9173], ["O", 0.2981, 0.7811, 0.5864], ["O", 0.9451, 0.045, 0.4607], ["Y", 0.6966, 0.6978, 0.9068], ["Nb", 0.6427, 0.4217, 0.7351], ["O", 0.1396, 0.0543, 0.6312], ["O", 0.8135, 0.4329, 0.723], ["O", 0.2969, 0.543, 0.0828], ["O", 0.477, 0.4864, 0.707], ["O", 0.6704, 0.013, 0.5991], ["Y", 0.5986, 0.2472, 0.2345], ["Y", 0.0209, 0.5555, 0.9946], ["O", 0.1453, 0.1177, 0.146], ["Y", 0.9514, 0.4041, 0.2444], ["O", 0.8943, 0.0251, 0.9543], ["O", 0.4039, 0.1887, 0.1875], ["O", 0.5894, 0.8017, 0.7675], ["O", 0.3698, 0.7227, 0.873], ["O", 0.2379, 0.5579, 0.6794], ["O", 0.1212, 0.2142, 0.9011], ["Y", 0.6898, 0.5628, 0.1893], ["Y", 0.7952, 0.3523, 0.5025], ["Y", 0.3218, 0.5141, 0.2792], ["Nb", 0.4882, 0.4294, 0.5063], ["O", 0.6351, 0.98, 0.2596], ["O", 0.5998, 0.0488, 0.8542], ["O", 0.5886, 0.3069, 0.6021], ["Y", 0.4488, 0.6804, 0.6399], ["O", 0.8387, 0.9064, 0.7461], ["Y", 0.1977, 0.7244, 0.7682], ["Y", 0.7316, 0.9925, 0.0904], ["O", 0.1798, 0.8637, 0.1933], ["O", 0.9868, 0.3506, 0.4345], ["O", 0.3685, 0.9124, 0.3524], ["O", 0.8836, 0.0333, 0.2099], ["O", 0.8159, 0.8388, 0.5131], ["O", 0.1821, 0.1135, 0.398], ["O", 0.8431, 0.2793, 0.1652], ["Y", 0.236, 0.7623, 0.3756], ["Y", 0.4607, 0.5167, 0.9797], ["O", 0.3345, 0.3623, 0.5321], ["O", 0.3796, 0.979, 0.7176], ["O", 0.4397, 0.872, 0.0899], ["Nb", 0.699, 0.8567, 0.6359], ["O", 0.3651, 0.3535, 0.9409], ["O", 0.5739, 0.6502, 0.0509], ["Y", 0.2184, 0.0719, 0.8099], ["O", 0.648, 0.506, 0.8803], ["Y", 0.2932, 0.9768, 0.528], ["Y", 0.7619, 0.0368, 0.3992], ["O", 0.1265, 0.328, 0.6504], ["Y", 0.4811, 0.1915, 0.9448], ["O", 0.7896, 0.4814, 0.3463], ["O", 0.6451, 0.1761, 0.0645], ["O", 0.8508, 0.5185, 0.0934], ["Y", 0.0604, 0.9963, 0.2978], ["O", 0.7705, 0.8303, 0.0119], ["Y", 0.5229, 0.8207, 0.2764], ["O", 0.3737, 0.2048, 0.7632], ["Y", 0.0014, 0.9107, 0.6052], ["O", 0.0505, 0.3784, 0.0664], ["O", 0.7568, 0.6726, 0.6851], ["O", 0.1666, 0.5816, 0.3686], ["O", 0.3501, 0.0496, 0.9656], ["O", 0.7155, 0.2156, 0.3949], ["Y", 0.3254, 0.2315, 0.3687], ["Y", 0.0502, 0.1892, 0.527], ["Y", 0.3201, 0.0083, 0.1633], ["Y", 0.2996, 0.3759, 0.7401], ["O", 0.0258, 0.5027, 0.8104], ["Nb", 0.91, 0.6029, 0.7176], ["O", 0.5858, 0.4098, 0.1148], ["O", 0.6529, 0.4986, 0.5538], ["O", 0.858, 0.2426, 0.9074], ["O", 0.111, 0.8774, 0.4501], ["O", 0.4235, 0.1157, 0.492], ["Y", 0.7894, 0.0965, 0.7968], ["O", 0.4317, 0.5763, 0.47], ["Y", 0.2253, 0.2939, 0.0764], ["O", 0.6267, 0.2877, 0.8312]]}, "run_times": ["r²SCAN and HSE06 on the channel in our DFT code, 2 runs (3 to 12 atoms): 24 to 45 s each on 16 vCPUs (AMD EPYC, Intel Xeon).", "melt, quench and vibrations of the glass with PET-MAD, 6 runs (99 atoms): 1,892 to 1,961 s each on 4 vCPUs (AMD EPYC).", "r²SCAN relaxation of the glass in our DFT code, 6 runs (99 atoms): 139 to 394 s each on 16 vCPUs (AMD EPYC).", "levels of the glass in our DFT code, once with HSE06 and twice with dielectric-dependent PBE0, 6 runs (99 atoms): 186 to 513 s each on 16 vCPUs (AMD EPYC).", "melt and quench of the film with PET-MAD, 16 runs (126 atoms): 1,921 to 4,593 s each on 4 vCPUs (AMD EPYC).", "relaxation of the sheet on the film with PET-MAD and D3, 16 runs (162 atoms): 393 to 769 s each on 4 vCPUs (AMD EPYC, Intel Xeon).", "r²SCAN+rVV10 relaxation of the stack in our DFT code, 15 runs (162 atoms): 89 to 144 s each on 16 vCPUs (AMD EPYC, Intel Xeon).", "r²SCAN+rVV10 relaxation of the stack in our DFT code, with no result as it stopped with an error, 2 runs: 157 to 203 s each on 16 vCPUs (AMD EPYC)."]}